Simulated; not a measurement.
{"material": "amorphous Y₉₃Hf₇ oxide", "nominal_atomic_percent": {"Hf": 2.76, "O": 60.55, "Y": 36.69}, "how_its_cells_were_made": "The learned potential PET-MAD-S 1.6 cooled 6 melts of about 99 atoms (starting temperature 3400 to 4300 K) at 88 to 730 K/ps, with its pressure corrected to DFT's, to 45% of their starting temperature, and then to 300 K in a few ps. VASP, in r²SCAN+rVV10 without spin, then relaxed each glass's atoms and volume at 0 K. Springs kept the hot anions from pairing. So fast a quench leaves more disorder than a real glass has, and the composition may really crystallise or unmix.", "cell": "Number 2 of 6. One cell's values scatter about the glass's.", "atoms_in_the_cell": {"Hf": 3, "O": 60, "Y": 36}, "structure": {"method": "A learned potential's quench, last relaxed in r²SCAN+rVV10 by our DFT code.", "cubic_cell_side_angstrom": 11.201, "positions_angstrom": {"Hf": [[4.65, 8.49, 9.68], [8.1, 0.15, 2.58], [7.73, 2.4, 8.2]], "O": [[5.67, 5.19, 7.03], [8.84, 6.97, 4.37], [4.58, 10.67, 5.98], [7.03, 9.66, 2.33], [3.24, 6.01, 1.76], [10.36, 9.17, 6.49], [3.47, 8.98, 0.11], [6.77, 0.63, 9.13], [7.87, 5.06, 0.73], [1.19, 10.28, 8.85], [3.16, 4.63, 9.44], [4.61, 0.32, 3.25], [2.87, 5.1, 6.88], [1.93, 0.7, 3.3], [6.05, 3.45, 9.22], [11.04, 3.75, 5.5], [1.03, 6.69, 0.04], [0.88, 9.71, 0.78], [0.26, 6.2, 3.25], [8.29, 7.03, 9.78], [10.61, 1.0, 4.42], [1.03, 1.72, 7.66], [6.78, 0.81, 1.05], [8.1, 4.36, 3.71], [9.39, 9.82, 3.69], [9.02, 1.64, 9.96], [2.01, 3.62, 3.57], [9.43, 9.86, 9.44], [6.11, 1.9, 6.99], [3.03, 7.76, 8.42], [0.59, 1.27, 10.65], [8.27, 3.61, 6.46], [8.66, 4.21, 8.98], [5.14, 3.18, 0.8], [9.57, 11.13, 1.16], [5.87, 7.17, 5.13], [6.25, 9.31, 10.83], [5.31, 3.14, 3.54], [3.5, 1.88, 9.04], [4.0, 8.74, 2.76], [3.4, 2.05, 5.99], [8.77, 2.15, 2.38], [8.41, 6.26, 7.12], [2.4, 3.41, 0.6], [6.66, 6.84, 2.56], [7.65, 9.51, 6.29], [10.95, 7.48, 8.86], [5.85, 8.2, 8.07], [5.41, 6.61, 10.43], [3.07, 7.04, 4.9], [9.12, 1.16, 7.26], [3.81, 0.67, 0.59], [4.21, 10.39, 8.99], [7.64, 0.83, 4.46], [1.8, 10.31, 6.04], [9.43, 7.41, 0.98], [0.18, 4.52, 9.1], [10.5, 4.24, 1.06], [1.16, 9.04, 3.44], [0.33, 6.63, 6.3]], "Y": [[6.04, 10.43, 7.49], [4.18, 4.91, 0.07], [1.64, 5.33, 5.11], [3.1, 10.14, 4.29], [10.05, 2.1, 0.55], [8.85, 8.22, 7.9], [4.32, 6.89, 6.71], [0.13, 10.76, 2.71], [9.71, 5.42, 10.51], [10.11, 4.82, 7.23], [6.92, 3.39, 2.02], [7.35, 8.5, 4.16], [9.25, 5.79, 2.5], [1.29, 2.03, 5.12], [5.42, 1.46, 4.97], [10.79, 7.9, 4.57], [7.2, 7.39, 0.53], [5.23, 1.67, 10.38], [6.87, 5.58, 8.85], [2.9, 0.37, 7.46], [2.29, 10.8, 10.67], [2.11, 8.02, 1.62], [3.52, 2.18, 2.31], [4.31, 3.5, 7.57], [10.68, 8.53, 10.78], [4.61, 6.75, 3.34], [9.28, 10.87, 5.68], [1.64, 6.15, 9.08], [10.69, 0.56, 8.74], [1.29, 4.8, 1.8], [1.69, 2.93, 9.65], [9.17, 2.69, 4.67], [1.1, 8.72, 7.35], [7.29, 5.45, 5.46], [7.93, 10.88, 10.64], [5.06, 10.24, 1.49]]}}, "density": {"method": "The volume that VASP's r²SCAN+rVV10 gave after the learned potential's quench.", "known_error": "It was 4% from the measured density (root mean square) in 45 oxide glasses and dense films.", "g_per_cm3": 5.55}, "thermal_conductivity": {"method": "Calculated by the harmonic theory of Allen and Feldman, in r²SCAN+rVV10 without spin, by our plane-wave PAW DFT code. That relaxed the cell's atoms again at its volume, to 0.003 eV/Å, and found its force constants by perturbation theory, at 500 eV and Γ. They were interpolated to 4×4×4 wavevectors, with the long-ranged forces of the Born charges. A mode's diffusivity sums its couplings to the others by the heat flux, and we gave that sum's delta function a Gaussian's standard deviation of 1 meV, which is four spacings of the lower half of the modes. The modes have Bose–Einstein statistics, and the structure is frozen at every temperature. Anharmonicity, the long free paths of sound waves, any electrons' heat and a film's interfaces are left out.", "known_error": "It usually reads low, and it failed its check on films. For about 55 bulk oxide glasses at room temperature, it gave a median 0.8 of the measured value, and 0.65 to 1.1 for eight in ten. About a quarter of those were measured as diffusivities, which we multiplied by our own heat capacities. For 19 oxide and nitride films the median was 0.8 too, but that range was 0.5 to 1.6, and it predicted the changes between one laboratory's films no better than assuming none. In–Zn and In–Ga–Zn oxides read 0.45 to 0.75, and no oxide of Hf or Zr could be checked. Other temperatures are nearly unchecked, and the cold values can be much lower still, as Si₃N₄'s was at 100 K.", "cautions": ["Some of these results are doubtful; see the notes after them."], "at_300_k_w_per_m_k": 0.948, "along_x_y_and_z_at_300_k_w_per_m_k": [0.953, 0.917, 0.974], "by_temperature_w_per_m_k": {"100 K": 0.508, "150 K": 0.696, "200 K": 0.817, "250 K": 0.896, "300 K": 0.948, "400 K": 1.01, "500 K": 1.04, "600 K": 1.06}, "notes_on_the_results": {"cautions": ["In this cell, some interpolated modes away from Γ are imaginary, and are left out."]}}, "dielectric_response": {"method": "Perturbation theory in r²SCAN+rVV10 by our DFT code, on a shifted 2×2×2 mesh, with the ions' part from the harmonic modes at Γ. One soft mode can dominate that part in a cell.", "known_error": "These weren't themselves checked against measurements. In 356 oxide cells both constants were a median 2% above those of a method in VASP, whose static constant erred by about 25% against measured oxides. That one was 1.6 to 1.8 times too high for five of nine films with much La or Zr, and only 0.4 to 0.6 of the four highest measured constants, those of Nb₂O₅, SrTa₂O₆, LaLuO₃ and a bismuth borate.", "electronic_dielectric_constant": 4.01, "static_dielectric_constant": 24.7, "mean_born_charges_e": {"Hf": 4.87, "O": -2.46, "Y": 3.7}}, "notes_on_the_results": {"remarks": ["4 of the 6 melts showed Bragg peaks at first, and ended amorphous only when cooled again, faster."]}, "run_times": ["r²SCAN+rVV10 relaxation, perturbation theory with a field and Allen–Feldman sums in our DFT code (99 atoms): 619 s on 16 vCPUs (AMD EPYC)."]}